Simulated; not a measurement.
{"material": "amorphous Ta₇₀Al₃₀ oxide", "family": "optical oxide films and glasses", "design": {"base": "Ta", "second": "Al", "second_percent": 30, "third": null, "third_percent": 0, "fourth": null, "fourth_percent": 0}, "nominal_atomic_percent": {"Al": 9.38, "O": 68.75, "Ta": 21.88}, "method": "The learned potential PET-MAD-S 1.6 cooled 6 melts of about 99 atoms (starting temperature 4100 to 4500 K) at 90 to 98 K/ps, with its pressure corrected to DFT's, to 45% of their starting temperature, and then to 300 K in a few ps. r²SCAN+rVV10 then relaxed each glass's atoms and volume at 0 K. Springs kept the hot anions from pairing. So fast a quench leaves more disorder than a real glass has, and the composition may really crystallise or unmix. VASP then calculated the cells in r²SCAN+rVV10 at one k-point, without spin. A cell counts as relaxed if no force is over 0.15 eV/Å. A learned potential proposes how the ions follow a strain or a field, and directions in which it slides are pinned. That can leave one cell's modulus a fifth too high. The moduli are Voigt's averages, an upper bound. Neighbours are counted within 1.32 times the cation's usual distance to its three nearest anions, and their means are over the cations. The mean bond length averages each kind of bond's median. The formation energy is from the elements' crystals and molecules, whose runs had their own cutoff and k-meshes, with no correction. The electrons' responses are plain r²SCAN's. The spectrum is of independent electrons on a finer mesh, with the empty bands raised by HSE06's shift. Tauc's line is fitted where α is 30,000 to 200,000 per cm, and no gap is given where it ends well below the cells' lowest transitions. The index is at 633 nm, from ε∞ in a finite field, with that spectrum's dispersion.", "check_against_measurements": {"summary": "Against measurements on dense films and bulk glasses of oxides and oxynitrides, this method's mean error, and its root-mean-square error in a change, were: density 1% low and 5% (45 cases); Young's modulus 18% low and 21% (29 cases); index 1% high and 3% (34 cases); dielectric constant κ 3% low and 37% (76 cases); Tauc gap 13% low and 23% (31 cases, and 1 with no value). Over amorphous materials of all sorts, they were 1% high and 2% for 50 bond lengths, and 1% high and 13% for 53 coordination numbers. No formation energy or thermal conductivity was compared.", "properties": {"density": {"bar": "met", "least_change_taken_as_resolved": "12%"}, "Young's modulus": {"bar": "missed, with an error in a change of 21% (23% among films), against a bar of 11% and 64% for predicting no change", "least_change_taken_as_resolved": "26%"}, "refractive index": {"bar": "missed, with an error in a change of 4.1% among films, against a bar of 3.5% and 19% for predicting no change", "least_change_taken_as_resolved": "7%"}, "dielectric constant κ": {"bar": "missed, with an error in a change of 37% (45% among films), against a bar of 15% and 90% for predicting no change", "least_change_taken_as_resolved": "57%"}, "Tauc gap": {"bar": "missed, with an error in a change of 23%, against a bar of 9% and 39% for predicting no change", "least_change_taken_as_resolved": "26%"}, "mean bond length": {"bar": "missed, with an error in a change of 2.7% among films, against a bar of 2% and 22% for predicting no change", "least_change_taken_as_resolved": "4%"}, "mean coordination number": {"bar": "missed, with an error in a change of 13% (15% among films), against a bar of 10% and 69% for predicting no change", "least_change_taken_as_resolved": "17%"}}}, "density_g_per_cm3": {"mean": 6.549, "standard_error": 0.094, "cells": 6}, "youngs_modulus_gpa": {"mean": 96.622, "standard_error": 5.147, "cells": 6}, "refractive_index": {"mean": 1.957, "standard_error": 0.015, "cells": 4}, "static_dielectric_constant": {"mean": 13.227, "standard_error": 0.474, "cells": 4}, "tauc_gap_ev": {"mean": 4.845, "standard_error": 0.093, "cells": 4}, "mean_coordination": {"mean": 5.188, "standard_error": 0.044, "cells": 6}, "mean_bond_length_angstrom": {"mean": 1.911, "standard_error": 0.003, "cells": 6}, "formation_energy_ev_per_atom": {"mean": -3.065, "standard_error": 0.009, "cells": 6}, "reuss_lower_bound_on_youngs_modulus_gpa": 81.859, "neighbours": {"Al": {"O": {"number": 4.339, "median_distance_angstrom": 1.776}}, "O": {"Al": {"number": 0.594, "median_distance_angstrom": 1.776}, "Ta": {"number": 1.765, "median_distance_angstrom": 1.957}}, "Ta": {"O": {"number": 5.554, "median_distance_angstrom": 1.957}}}, "spectrum": {"note": "Near and below the gap it includes the defect states that so fast a quench leaves.", "photon_energy_ev": [3.8, 4.3, 4.8, 5.3, 5.8, 6.3, 6.8, 7.3, 7.8], "epsilon_2": [0.0, 0.001, 0.031, 0.413, 1.705, 3.362, 4.348, 4.615, 4.339]}, "notes_on_the_results": {"remarks": ["HSE06's highest filled and lowest empty levels at Γ, which may be a defect's, lie 4.29, 4.79, 4.51, 4.89 eV apart in the cells. It puts the six levels on each side of the gap 1.08 eV further apart, on average, than r²SCAN does.", "Tauc's line is fitted to the cells' mean r²SCAN spectrum of independent electrons, raised by that much, where α is 30,000 to 200,000 cm⁻¹. α first reaches 10,000 cm⁻¹ at 5.00 eV and 100,000 cm⁻¹ at 5.55 eV.", "The cells' own indices are 1.999, 1.937, 1.953, 1.938, and those cells' mean density is 6.452 g/cm³."]}, "run_times": ["melt and quench on the learned potential PET-MAD-S 1.6 (with VASP's single points, to correct its pressure), 6 runs (96 to 103 atoms): 3,615 to 8,979 s each on 4 vCPUs (AMD EPYC, Intel Xeon).", "r²SCAN+rVV10 relaxation in VASP, 6 runs (96 to 103 atoms): 744 to 1,745 s each on 16 vCPUs (AMD EPYC, Intel Xeon).", "r²SCAN response to a field in VASP, 4 runs (96 to 103 atoms): 1,293 to 2,293 s each on 16 vCPUs (AMD EPYC, Intel Xeon).", "r²SCAN response to a field in VASP (again, by damped steps, as the Born charges had missed their sum rule), 2 runs (96 to 102 atoms): 2,380 to 3,971 s each on 16 vCPUs (AMD EPYC).", "r²SCAN+rVV10 force constants in VASP, 4 runs (96 to 103 atoms): 422 to 758 s each on 16 vCPUs (AMD EPYC, Intel Xeon).", "r²SCAN+rVV10 elastic constants in VASP, 6 runs (96 to 103 atoms): 677 to 2,391 s each on 16 vCPUs (AMD EPYC, Intel Xeon).", "HSE06 levels in VASP, 4 runs (96 to 103 atoms): 196 to 231 s each on 16 vCPUs (AMD EPYC, Intel Xeon).", "r²SCAN optical spectrum in VASP, 4 runs (96 to 103 atoms): 623 to 961 s each on 16 vCPUs (AMD EPYC)."]}